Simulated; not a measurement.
{"formula": "FeBPO4(OH)2", "space_group": "P3_221", "property": "electric field gradients and quadrupole couplings", "method": {"name": "r²SCAN+U (U = 2.5 eV on Fe)", "program": "dft", "known_error": "In our tests on 74 crystals, none a known magnet or with a U, 83 quadrupole couplings lay typically 10% from the measured ones, but small ones can be far off, and in four salts with nearly degenerate d orbitals Fe's Mössbauer splittings were mostly 1.6 to 3 times too large."}, "notes": ["The gradients are for atoms at rest. Vzz is the tensor's principal value of largest size. A coupling is the size of eQVzz/h, for the isotope's tabulated quadrupole moment Q (Stone, IAEA, INDC(NDS)-0833, 2021). A site's number counts its element's sites in the structure's order.", "The gradients are those of the magnetic state, whose order, uneven filling of the orbitals or slight distortion can give a site a gradient or an asymmetry that the structure's symmetry forbids. Where it makes a site's atoms differ, the largest is given. An NQR line leaves out the hyperfine field of that order, which would split it.", "Our tests had no ²H. Where water or a CH₃, NH₃ or NH₄ group turns, a measured coupling is an average, and can be far smaller.", "The remaining notes are on the crystal's structure and ground state.", "In our tests on oxides, the gap in r²SCAN with a U missed measured ones by 0.5 eV on average, and was about as often too wide as too narrow.", "r²SCAN+U can choose the wrong magnetic order, or give one to a crystal that really has none."], "caution": "Some of these results are doubtful; see the notes after them.", "values": {"sites": {"Fe1": {"Vzz_1e21_V_per_m2": 17.9, "asymmetry": 0.07}, "Fe2": {"Vzz_1e21_V_per_m2": 18.2, "asymmetry": 0.39}, "H1": {"Vzz_1e21_V_per_m2": 3.97, "asymmetry": 0.1, "isotope": "2H", "quadrupole_coupling_size_MHz": 0.274, "highest_NQR_line_MHz": 0.213}, "H2": {"Vzz_1e21_V_per_m2": 3.65, "asymmetry": 0.1, "isotope": "2H", "quadrupole_coupling_size_MHz": 0.253, "highest_NQR_line_MHz": 0.196}, "B": {"Vzz_1e21_V_per_m2": -0.31, "asymmetry": 0.81, "Vzz_axis": "at 22° to its shortest bond (to O)", "isotope": "11B", "quadrupole_coupling_size_MHz": 0.303, "highest_NQR_line_MHz": 0.167}, "P": {"Vzz_1e21_V_per_m2": -2.31, "asymmetry": 0.56}, "O1": {"Vzz_1e21_V_per_m2": 8.75, "asymmetry": 0.49, "isotope": "17O", "quadrupole_coupling_size_MHz": 5.42, "highest_NQR_line_MHz": 1.56}, "O2": {"Vzz_1e21_V_per_m2": 12.2, "asymmetry": 0.3, "isotope": "17O", "quadrupole_coupling_size_MHz": 7.53, "highest_NQR_line_MHz": 2.22}, "O3": {"Vzz_1e21_V_per_m2": 8.96, "asymmetry": 0.49, "isotope": "17O", "quadrupole_coupling_size_MHz": 5.55, "highest_NQR_line_MHz": 1.6}, "O4": {"Vzz_1e21_V_per_m2": -12.5, "asymmetry": 0.93, "isotope": "17O", "quadrupole_coupling_size_MHz": 7.72, "highest_NQR_line_MHz": 2.07}, "O5": {"Vzz_1e21_V_per_m2": -11.2, "asymmetry": 0.91, "isotope": "17O", "quadrupole_coupling_size_MHz": 6.94, "highest_NQR_line_MHz": 1.86}, "O6": {"Vzz_1e21_V_per_m2": 11.3, "asymmetry": 0.61, "isotope": "17O", "quadrupole_coupling_size_MHz": 6.99, "highest_NQR_line_MHz": 1.97}}}, "structure": {"cell": {"a": 7.461, "c": 12.905}, "sites": [["Fe", "3a", 0.1298, 0, "2/3"], ["Fe", "3b", 0.2472, 0, "1/6"], ["H", "6c", 0.0213, 0.6219, 0.7275], ["H", "6c", 0.2832, 0.5872, 0.9249], ["B", "6c", 0.246, 0.5531, 0.4596], ["P", "6c", 0.0822, 0.328, 0.0982], ["O", "6c", 0.0229, 0.224, 0.665], ["O", "6c", 0.0518, 0.4606, 0.5176], ["O", "6c", 0.0769, 0.8678, 0.5113], ["O", "6c", 0.1534, 0.7486, 0.7219], ["O", "6c", 0.2066, 0.5735, 0.8614], ["O", "6c", 0.2462, 0.719, 0.3949]], "relaxed_in": "r²SCAN+U (U = 2.5 eV on Fe)", "starting_structure": "a measured one from the Crystallography Open Database"}, "ground_state": {"method": "r²SCAN+U", "program": "dft", "energy_above_hull_meV_per_atom": 0, "magnetic_order": "ferromagnetic", "kind_of_order_is_decided_in_this_method": false}, "notes_on_the_results": {"notes": ["By Löwdin's projections, B's p orbital along the axis of Vzz holds 0.57 electrons, and the two across it 0.58 each on average. These counts move charge from anions to cations, so they compare only between sites with like neighbours, and to about 0.03 electron. In our tests an imbalance of under 0.2 electron followed the gradient poorly.", "Where the asymmetry is near 1, Vzz's sign and axis say little.", "The remaining notes are on the crystal's structure and ground state.", "The magnetic order is undecided, since the lowest states are too close to rank with confidence.", "The electrons with a U may settle in several states, and this is the lowest that a search found in this cell."]}, "run_times": {"this_property": ["r²SCAN+U single point with electric field gradients (66 atoms, 72 k-points, spin-polarised): 94 s on 16 vCPUs (AMD EPYC).", "r²SCAN+U single point (66 atoms, 72 k-points, spin-polarised): 2.1 min on 16 vCPUs (AMD EPYC).", "Together these used 59 vCPU-minutes."]}}